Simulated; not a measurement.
{"formula": "CaCe2RhPt2Pb3", "space_group": "Amm2", "property": "relaxed structure and formation energy", "method": {"name": "r²SCAN", "program": "our DFT code", "known_error": "On alloys and other crystals with few anions or none in our tests, it missed measured formation enthalpies by 0.05 eV per atom and volumes by 1.5% on average. Its competing phases and elements may have used any of our builds. Put on one zero, their energies agreed within 0.13 meV per atom in nine of ten, but about one magnetic run in fifty ended in another state."}, "notes": ["A learned potential took the relaxation's first steps, and DFT finished it. No distortion of lower symmetry was looked for, except any that an order of spins or orbitals brings, so the crystal may be unstable against one.", "The values with spin–orbit coupling rest on a further run, with no atom moved and the spins started along c. All the others leave it out. In our tests on six compounds, our DFT code and VASP differed by 0.01 eV per atom on average in the coupling's effect on the formation energy.", "The hull is built from a list of measured and predicted phases of these elements, in the same method. Most of those were relaxed by a learned potential and then loosely by DFT, which in a few left the potential's cell as it was.", "In our tests the cohesive energies of 22 transition metals missed by 0.4 eV per atom on average, and a compound carries its elements' errors in proportion.", "Without spin–orbit coupling, which lowers free atoms of Tl, Pb, Bi and Po, the cohesive energy is too high.", "The states at the Fermi level are averaged over about 0.1 eV.", "A label such as Pb1 counts that element's sites, in the structure's order.", "Our list of phases has no other structure of this formula, so none was compared.", "r²SCAN leaves the 4f electron of trivalent Ce at the Fermi level, which can make an insulator a metal. A partly filled 4f shell has several states in r²SCAN, and a calculation can end in one that is up to 0.1 eV per atom above the lowest.", "r²SCAN can give a metal moments that are too large, or that the real one lacks, and can choose the wrong order.", "The moment on Ce is the spin alone, without the orbital moment, which opposes the spin and is usually larger."], "caution": "Some of these results are doubtful; see the notes after them.", "values": {"formation_energy_eV_per_atom": -0.866, "energy_above_hull_meV_per_atom": 0, "cohesive_energy_eV_per_atom": 4.79, "band_gap_eV": 0.0, "states_at_fermi_level_per_eV_per_atom": 0.83, "unenhanced_sommerfeld_coefficient_mJ_per_K2_per_mol_of_atoms": 1.95, "density_g_per_cm3": 11.25, "volume_Å3_per_atom": 23.53, "magnetic_order": "antiferromagnetic", "kind_of_order_is_decided_in_this_method": false, "net_moment_μB_per_formula_unit": 0.0, "formation_energy_with_spin_orbit_eV_per_atom": -0.849, "band_gap_with_spin_orbit_eV": 0.0, "states_at_fermi_level_with_spin_orbit_per_eV_per_atom": 0.95, "dimensions_of_bonding": 3, "is_polar": true, "nearest_neighbours_Å": {"Rh–Pb": 2.83, "Pt–Pb": 2.94, "Ce–Pt": 3.04, "Ca–Pt": 3.18}, "neighbours": {"Ca": "4 Pt at 3.18 Å, 6 Pb (2 at 3.24 and 4 at 3.38 Å) and 1 Rh at 3.25 Å", "Ce": "4 Pt (2 at 3.04 and 2 at 3.06 Å), 1 Rh at 3.20 Å, 6 Pb (2 at 3.31, 2 at 3.47 and 2 at 3.49 Å) and 2 Ce at 3.97 Å", "Rh": "6 Pb at 2.83 Å, 2 Ce at 3.20 Å and 1 Ca at 3.25 Å", "Pt": "3 Pb (1 at 2.94, 1 at 2.96 and 1 at 3.00 Å), 4 Ce (2 at 3.04 and 2 at 3.06 Å) and 2 Ca at 3.18 Å", "Pb1": "2 Rh at 2.83 Å, 2 Pt at 2.96 Å, 2 Ca at 3.24 Å and 4 Ce at 3.47 Å", "Pb2": "2 Rh at 2.83 Å, 2 Pt at 2.94 and 3.00 Å, 4 Ce (2 at 3.31 and 2 at 3.49 Å), 1 Pb at 3.37 Å and 2 Ca at 3.38 Å"}, "shortest_distances_of_other_pairs_Å": {"Ca–Ca": 3.97, "Rh–Rh": 3.97, "Pt–Pt": 3.97}, "lowest_mixture_of_other_formulas": [{"formula": "CaPtPb", "space_group": "Pnma", "share_of_atoms": 0.333, "formation_energy_eV_per_atom": -0.802, "structure_is_from": "the Materials Project"}, {"formula": "CeRhPb", "space_group": "P-62m", "share_of_atoms": 0.333, "formation_energy_eV_per_atom": -0.741, "structure_is_from": "the Materials Project"}, {"formula": "CePtPb", "space_group": "P-62m", "share_of_atoms": 0.333, "formation_energy_eV_per_atom": -0.952, "structure_is_by_analogy": true}], "energy_above_that_mixture_meV_per_atom": -34}, "structure": {"cell": {"a": 3.965, "b": 13.637, "c": 7.832}, "sites": [["Ca", "2a", 0, 0, 0], ["Ce", "4d", 0, 0.2057, 0.3884], ["Rh", "2a", 0, 0, 0.5853], ["Pt", "4e", 0.5, 0.1733, 0.0993], ["Pb", "2b", 0.5, 0, 0.3278], ["Pb", "4e", 0.5, 0.1237, 0.7257]], "relaxed_in": "r²SCAN", "before_relaxation": {"source": "a calculated one from the Open Quantum Materials Database", "space_group": "Amm2", "cell": {"a": 4.039, "b": 13.75, "c": 7.914}, "sites": [["Ca", "2a", 0, 0, 0], ["Ce", "4d", 0, 0.2053, 0.3864], ["Rh", "2a", 0, 0, 0.5905], ["Pt", "4e", 0.5, 0.1688, 0.0958], ["Pb", "2b", 0.5, 0, 0.3308], ["Pb", "4e", 0.5, 0.1238, 0.724]]}}, "notes_on_the_results": {"notes": ["The formation energy is relative to fcc Ca, fcc Ce, fcc Rh, fcc Pt and fcc Pb.", "The magnetic order is undecided, since the lowest states are too close to rank with confidence."]}, "run_times": {"relaxation_and_ground_state": ["The learned potential PET-MAD, first guess at the structure, which DFT may not use (9 atoms): 18 s on 4 vCPUs (AMD EPYC).", "Our DFT code, r²SCAN single point, 5 runs (9 atoms, spin-polarised): from 2.0 min (150 k-points, light settings) to 4.2 min (54 k-points) on 4 vCPUs (Intel Xeon), summing to 14 min.", "Our DFT code, r²SCAN single point, 16 runs (spin-polarised): from 90 s (18 atoms, 96 k-points, light settings) to 12 min (18 atoms, 160 k-points, light settings) on 16 vCPUs, summing to 58 min.", "Our DFT code, r²SCAN relaxation, 2 runs (9 atoms, spin-polarised): 6.9 min (180 k-points, 7 steps) and 7.9 min (420 k-points, 4 steps) on 16 vCPUs (Intel Xeon).", "Our DFT code, r²SCAN single point (9 atoms, 168 k-points, light settings): 21 s on 4 vCPUs (Intel Xeon).", "Our DFT code, r²SCAN single point with band energies (18 atoms, 240 k-points, bands at 124 k-points, spin-polarised): 9.9 min on 16 vCPUs (Intel Xeon).", "Our DFT code, r²SCAN single point with density of states (18 atoms, 48 k-points, 384-point k-mesh for the density of states, spin-polarised): 70 s on 16 vCPUs (AMD EPYC).", "Our DFT code, r²SCAN+SOC single point with density of states (18 atoms, 48 k-points, 384-point k-mesh for the density of states): 90 s on 16 vCPUs (AMD EPYC).", "Together these used 24 vCPU-hours."]}}